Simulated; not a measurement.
{"formula": "Zr4GeAs", "space_group": "P4/mcc", "property": "orbital make-up of the electronic states", "method": {"name": "r²SCAN, with Löwdin's projections of the states", "program": "our DFT code", "known_error": "In our tests on 61 crystals, our DFT code and VASP agreed within 0.05 eV on a centre and 1 point on a share nine times in ten, but another choice of orbitals often changes a share by 10 to 60% of itself, and typically moves a centre by 0.1 eV, or by 0.3 for an early metal's d and 0.7 for a metal's p."}, "notes": ["Our DFT code projects the states on free atoms' orbitals, made orthogonal by Löwdin's method, and our own script averages over energy, so counts and shares are approximate.", "A shell's centre is the mean energy of the middle 80% of its filled states, over all its element's atoms, and its marks are the means around their 10% and 90% points. Its count includes its share of the bonds, so a formally empty shell has one too.", "Energies are from the Fermi level, and states are counted down to −17 eV. A shell may have gaps between its marks, so its centre is a mean and needn't be a level. Weight in a distant band can pull a mark far out, and the centre too.", "Densities of states are of both spins, and are converged to about 5%, except beside narrow peaks and in dips. Those at the Fermi level are averaged over about 0.1 eV, so beside a steep edge they take in its tail.", "The rest of the states lies in shells that aren't named, such as most elements' outer s, or in no orbital, as between the atoms. Most metals' empty p shells aren't projected on, so their neighbours' counts and shares take in part of that weight."], "structure": {"cell": {"a": 6.606, "c": 5.471}, "sites": [["Zr", "8m", 0.1572, 0.343, 0], ["Ge", "2a", 0, 0, 0.25], ["As", "2c", 0.5, 0.5, 0.25]], "relaxed_in": "r²SCAN", "starting_structure": "a calculated one from the Alexandria database"}, "values": {"filled_shells": {"Zr 4d": {"electrons_per_atom": 3.1, "centre_eV": -1.75, "lower_mark_eV": -5.1, "upper_mark_eV": -0.6}, "Ge 4s": {"electrons_per_atom": 1.3, "centre_eV": -9.14, "lower_mark_eV": -10.7, "upper_mark_eV": -5.2}, "Ge 4p": {"electrons_per_atom": 3.0, "centre_eV": -3.13, "lower_mark_eV": -6.0, "upper_mark_eV": -1.4}, "As 4s": {"electrons_per_atom": 1.5, "centre_eV": -12.13, "lower_mark_eV": -13.6, "upper_mark_eV": -7.9}, "As 4p": {"electrons_per_atom": 3.6, "centre_eV": -4.34, "lower_mark_eV": -6.5, "upper_mark_eV": -2.2}}, "states_at_the_fermi_level_per_eV_per_atom": 0.33, "mean_states_per_eV_per_atom_in_ranges_from_the_fermi_level": {"−1.5 to 0 eV": 0.91, "−0.3 to 0 eV": 0.33, "0 to 0.3 eV": 0.43, "0 to 1.5 eV": 0.64}, "shares_at_the_fermi_level_percent": {"Zr 4d": 81, "As 4p": 4, "Ge 4p": 4, "the rest": 10}, "states_at_the_fermi_level_per_eV_per_atom_of_its_element": {"Zr 4d": 0.41, "Ge 4s": 0.006, "Ge 4p": 0.073, "As 4s": 0.008, "As 4p": 0.09}}, "ground_state": {"method": "r²SCAN", "program": "our DFT code", "energy_above_hull_meV_per_atom": 17, "magnetic_order": "none"}, "notes_on_the_results": {"notes": ["Within 1.5 eV of the Fermi level the density of states, per eV and atom and averaged over about 0.1 eV, is highest (1.49) at −1.10 eV. It stays above half of that from −1.78 to −0.63 eV, which reaches beyond those 1.5 eV. Within 1.5 eV of the Fermi level it is lowest (0.32) at −0.10 eV."]}, "run_times": {"this_property": ["Our DFT code, r²SCAN single point with density of states (12 atoms, 252 k-points, 1,200-point k-mesh for the density of states): 20 s on 16 vCPUs (AMD EPYC)."]}}